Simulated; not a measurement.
{"formula": "LiBa2ReN4", "space_group": "P2_1/m", "property": "point defect", "of": {"defect": "Mo on Re's site"}, "method": {"name": "HSE06 supercell at one k-point, with the atoms held where r²SCAN left them after a search in PBEsol, and corrected for its size", "program": "VASP 6.6.1, with our DFT code for the band gap and the permittivities, and pydefect 0.10.1 for the correction"}, "notes": ["Charges from +3 to −1 were calculated, in a supercell of 64 atoms whose images lie 10.1 Å apart. There, at one mean-value k-point, away from Γ, VASP relaxed 16 defect structures with PBEsol, and then, with r²SCAN, the best at each charge that the defect held. A relaxation stops, often at its first step in the second functional, once it is predicted to gain under 4 meV more in the first or 8 meV in the second, and that gain is counted. One that runs out of steps may have up to 50 meV left. The size correction (after Kumagai and Oba) uses a static permittivity of 12.5 to 14.1 by axis.", "Where Mo has a partly filled d or f shell, its levels are less sure, since its structures and spins come from semilocal functionals, and a hybrid too can misplace such a shell.", "This Mo has no valence electron left to give once the defect's charge is −1, so at +3 the further holes are on the host's atoms. Only the nearest neighbours are listed, so longer bonds may be left out.", "The remaining notes are on the crystal's structure and ground state.", "The gap in r²SCAN is typically 20 to 30% too narrow, by our tests."], "caution": "Some of these results are doubtful; see the notes after them.", "values": {"host_band_gap_eV": 2.82, "stable_charges": null, "transition_levels": [{"charges": "+3/0", "above_valence_band_eV": null, "below_conduction_band_eV": null}, {"charges": "0/-1", "above_valence_band_eV": 0.89, "below_conduction_band_eV": 1.93}]}, "structure": {"cell": {"a": 6.54, "b": 6.002, "c": 7.485, "beta": 109.71}, "sites": [["Li", "2e", 0.15, 0.25, 0.3644], ["Ba", "2e", 0.6912, 0.25, 0.4217], ["Ba", "2e", 0.7647, 0.25, 0.946], ["Re", "2e", 0.2073, 0.25, 0.7861], ["N", "2e", 0.3727, 0.25, 0.0337], ["N", "2e", 0.3793, 0.25, 0.6343], ["N", "4f", 0.032, 0.0077, 0.7347]], "relaxed_in": "r²SCAN", "starting_structure": "a calculated one from the Materials Project"}, "ground_state": {"method": "r²SCAN", "program": "our DFT code", "energy_above_hull_meV_per_atom": 0, "magnetic_order": "none"}, "notes_on_the_results": {"notes": ["VASP then ran HSE06 on five of the defect's structures and on the perfect cell, with the atoms held. Those are the states that were stable in r²SCAN or might become so, with any other spin that lay lowest in PBEsol but that neither of the two could hold, and the hybrid hasn't tested any other charge. The valence-band top is the perfect cell's highest level, moved by r²SCAN's step from its k-point to the true top, and the gap of 2.8 eV is HSE06's by our DFT code. These values leave out spin–orbit coupling, which hardly changes the ground state's gap.", "The study in r²SCAN has these doubts. The closed shell at a charge of +1 came out unstable beside a stable open one, from whose structure it wasn't started. So a lower form or spin of it may have been missed, and its energy and levels aren't settled. The hybrid ran only on its structures, so a level beside a charge of +1 isn't settled here either.", "As the Fermi level rises through the gap, the defect's charge seems to go from +3 to 0, then −1. (+3/0) isn't settled, and came out 0.58 eV above the valence-band top and 2.24 eV below the conduction-band bottom. It takes more than one electron at once (negative U), and there the charge +2 lies 0.01 eV higher and +1 lies 1.02 eV higher. (0/−1) lies 0.89 eV above the valence-band top and 1.93 eV below the conduction-band bottom.", "Counting from the valence-band top, the study from r²SCAN's energies, in the same gap, has (+3/0) at 0.47 eV; (0/−1) at 0.95 eV. Not all of that study's levels are settled.", "At a charge of −1, it has 4 N at 1.84 to 1.91 Å, where Re had 4 N at 1.80 to 1.85 Å. At a charge of 0, with one unpaired electron and 45% of the atoms' spin on one N, it has 4 N at 1.83 to 1.90 Å, where Re had 4 N at 1.80 to 1.85 Å. At a charge of +3, it has 4 N at 1.76 to 2.10 Å, where Re had 4 N at 1.80 to 1.85 Å, and lies 1.2 Å off the site, and one N atom has moved 1.5 Å off its site, and two N have formed a bond of 1.26 Å.", "At a charge of +3, HSE06 leaves a force of 1.7 eV/Å, net of any in the perfect cell, on an atom, so that state might gain up to some tenths of an eV by relaxing.", "HSE06 often makes so wide a gap too narrow, by a few tenths of an eV or, in the widest, by over 2 eV, so levels may lie further from one edge or both than is given, and one just inside the true gap may be missed."], "on_the_method": {"known_error": "Only two deep acceptors' levels were checked, which were 0.06 and 0.13 eV deeper than measured."}}, "run_times": {"this_property": ["Our DFT code, r²SCAN single point (16 atoms, 36 k-points): 10 s on 4 vCPUs (AMD EPYC).", "Our DFT code, HSE06 single point with band energies (16 atoms, 36 k-points, bands at 2 k-points): 1.7 min on 16 vCPUs (AMD EPYC).", "Our DFT code, r²SCAN single point with band energies (16 atoms, 80 k-points, bands at 4 k-points): 13 s on 4 vCPUs (AMD EPYC).", "Our DFT code, r²SCAN DFPT Γ-point phonons, permittivity and Born charges with their ground state (16 atoms, 60 k-points, further k-points of its own for the field's response): 42 s on 16 vCPUs (AMD EPYC).", "pydefect, finite-size charge corrections, 21 runs: 2 to 3 s each on 4 vCPUs (Intel Xeon), summing to 43 s.", "Its runs, timed or not, include those on the perfect crystal, and the semilocal search for the defect's structures."]}}